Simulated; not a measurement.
{"formula": "KBe2CrF8", "space_group": "R-3", "property": "band gap", "method": {"name": "HSE06, without phonons or spin–orbit coupling", "program": "dft", "known_error": "In our tests on 44 magnetic insulators of 3d metals, HSE06 missed the measured gap, mostly an edge of absorption, by 0.7 eV on average, and was usually too wide."}, "notes": ["Excitations within a partly filled d shell can absorb light far below this gap.", "Coordinates of k are in the reciprocal axes of the conventional cell.", "The remaining notes are on the crystal's structure and ground state.", "r²SCAN+U can choose the wrong magnetic order, or give one to a crystal that really has none."], "caution": "The crystal's structure or ground state is in some doubt; see the notes after the results.", "structure": {"cell": {"a": 4.725, "c": 23.387}, "sites": [["K", "3a", 0, 0, 0], ["Be", "6c", 0, 0, 0.2398], ["Cr", "3b", 0, 0, 0.5], ["F", "6c", 0, 0, 0.303], ["F", "18f", 0.0098, 0.3716, 0.8819]], "relaxed_in": "r²SCAN+U (U = 1 eV on Cr)", "starting_structure": "a calculated one from the Alexandria database"}, "values": {"band_gap_eV": 6.06, "gap_type": "direct", "valence_top_at": "zone-boundary point k = (0, 0.5, 1)", "conduction_bottom_at": "zone-boundary point k = (0, 0.5, 1)", "least_direct_gap_eV": 6.06, "sizes_of_the_largest_moments_within_atomic_spheres_μB": {"Cr": 2.44}}, "ground_state": {"method": "r²SCAN+U", "program": "dft", "energy_above_hull_meV_per_atom": 11, "band_gap_eV": 4.25, "magnetic_order": "ferromagnetic", "kind_of_order_is_decided_in_this_method": false}, "notes_on_the_results": {"notes": ["Both edges belong to the majority spin.", "The valence bands are as high at the zone-boundary point k = (0.5, 0, 0.5), to within 0.01 eV.", "The remaining notes are on the crystal's structure and ground state.", "The magnetic order is undecided, since the lowest states are too close to rank with confidence."]}, "run_times": {"this_property": ["HSE06 single point (12 atoms, 32 k-points, spin-polarised): 11 s on 16 vCPUs (Intel Xeon)."]}}